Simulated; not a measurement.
{"subject": "A step of wet etching: the Si–Sn bond of SiF₃–SnH₃, attacked in water by OH⁻, with 3 further water molecules", "context": "The cluster is a free molecule that stands for one site of SiGeSn, with no lattice to hold it. The etchant is met in TMAH, KOH and ammonia baths. Clusters and etchants are crossed systematically, so this needn't be a workable etch, and one step's rate isn't a film's etch rate.", "cluster_smiles": "F[Si:1](F)(F)[SnH3:2]", "etchant_smiles": "[OH-:3]", "numbered_atoms": "1 is the centre, 2 leaves it, and 3 or an atom like it attacks. Protons on N, O, S and halogens are free to move, so the names are of the starting forms.", "total_charge": -1, "method": {"search": "A learned potential (OrbMol-v2), with a correction for the solvent that we fitted to DFT, searched at random for the complexes, intermediates and saddles, with protons passing directly or by way of the other molecules. It kept only paths on which the named etchant breaks the named bond, though a water may bind the centre too, and which leave the cluster's other bonds whole. So an attack by another of the molecules, on another bond or on a capping group may be faster. Most of that search ran on a quicker network that we taught to copy the potential, which then refined the lowest. All structures are closed shells, so no path by way of radicals, or of the solid's own electrons and holes, was searched.", "structures_and_vibrations": "B3LYP-D4 in PySCF, in a C-PCM continuum of water with SMD's radii (but at least 2 Å for metals), then converged the lowest candidates, followed each saddle downhill to both its ends by relaxations in short steps, and gave the vibrations, by differences of its forces. Its basis is def2-SVP on H to F, and def2-TZVP on heavier atoms without the main groups' f functions, with diffuse functions on N, chalcogens and halogens. Every structure, vibration and energy here is from DFT or beyond. ", "energies": "Final energies are single points by PySCF, in the def2-TZVPD basis with density fitting, in SMD's continuum of water at 25 °C, with SMD18's radii for Br and I and at least 2 Å for each metal. Elements past Kr have def2's scalar-relativistic core potentials, and there is no other relativity, no spin–orbit coupling and no counterpoise correction. The second continuum is C-PCM, with 1.2 times the van der Waals radii (1.32 Å for H, and at least 2.4 Å for metals) and no surface tensions. The values in a vacuum are on the same structures. There most ions with two or more negative charges don't bind their last electrons, which only the basis holds in. CCSD(T) is a composite estimate of its basis limit in a vacuum, with ωB97M-V's solvation energy added: Hartree–Fock in quadruple zeta, MP2's correlation extrapolated from triple and quadruple zeta (both by PySCF), and Psi4's DLPNO-CCSD(T) less its local MP2 in triple zeta, with its normal cut-offs, but for a tight one on pairs and looser ones on triples. The bases are jun-cc-pV(n+d)Z for H, B to F and Al to Cl, cc-pwCVnZ for the d block, and aug-cc-pwCVnZ less its highest diffuse shell for the heavier p block, with core potentials from Cu on. The d block's outer cores and the heavier p block's d shells are correlated, and other cores are frozen. On 14 small reactions of ours, the local approximation was 0.014 eV (0.6% of their mean size) from canonical CCSD(T) on average, and at most 0.04 eV (3%), and bound every complex a little too weakly.", "charges_and_bond_orders": "Charges, Wiberg's bond orders (both in intrinsic atomic orbitals) and frontier levels are ωB97M-V's in SMD. Atoms are numbered by their lines in that point's own structure, and angles are in degrees.", "free_energies": "A free energy adds to each method's energy the zero-point and thermal terms of a rigid rotor and harmonic oscillator, with Grimme's free-rotor entropy for soft modes, at 1 mol/L. Each state is the lowest arrangement that was found for it, with no symmetry number or entropy of conformers, so values are for one bond. Changes of conformer and of hydrogen bonds, the moves of protons away from an intermediate's centre or within the reactants' and products' complexes, and a metal's uptake of water are all taken to be fast.", "barriers_and_rates": "The barrier is the largest rise in free energy along the path, from the separate reactants, their complex, or any intermediate that is reached before that rise's top. B3LYP-D4, with estimated thermal terms, judges which minima off the path are so reached. But where such a minimum seemed deep enough to raise the barrier, and its way in lay within about 30 kJ/mol of that top, ωB97M-V at 25 °C settles it for all methods. Every method's barrier is along the path that is lowest by ωB97M-V, which needn't be its own lowest. Rates are Eyring's, with no tunnelling or recrossing. The continuum is that of pure water at 25 °C at every temperature, which is a rough stand-in for a hot or concentrated bath, and its own entropy is counted in the energy. Bringing molecules together costs a gas's entropy here, so a barrier from the separate reactants probably grows too fast with temperature, by roughly 15 kJ/mol in 100 K, and these rates give no reliable activation energy."}, "known_errors": "These calculations missed their check against measurements, in every method. On 31 measured rates of molecules in water, ωB97M-V's barriers are 13 kJ/mol (17%) off on average, which is over a hundredfold in rate. It orders 49 of 53 clearly different pairs of molecules' rates rightly, but its differences are about as far off as the measured ones are large. Against 19 etch rates of Si, Ge and their compounds, each taken as one site's barrier, it's 27 kJ/mol (30%) off, and orders only 16 of 21 clear pairs rightly, so it doesn't predict selectivities. Its 22 activation energies are 30 kJ/mol (51%) too low on average. No molecule tested an oxidation, fluoride's attack on Si, or any bond of Si or Ge but Si–O, and nothing tested HfO₂, ZrO₂, a low-k film or any III–V compound but AlN. Water's own path also runs in such a bath, so a barrier above water's doesn't mean that this etchant slows the step. In our own tests, three new searches in place of the one, with an earlier and less thorough way of following them up, moved 102 barriers by 4 kJ/mol (6%) on average, 13 of them by over 10, and by at most 26. Converging and vibrating the structures again in a triple-zeta basis on every atom moved 21 smaller cases' barriers by 1.2 kJ/mol (1.4%) on average, and by at most 4. The forces leave out the grid's response. Adding it, on a finer grid, moved 34 structures' free energies by 0.3 kJ/mol on average (0.4% of a typical barrier), and by at most 3.", "separate_reactants": {"about": "The zero of every level is the cluster alone at 1 mol/L, and the etchant together with its waters at 1 mol/L, each in the continuum.", "cluster": {"centre": "Si2", "centre's_charge": 1.6, "centre's_neighbours": [{"atoms": "Si2–Sn5", "group": "SnH₃, which leaves", "length_ang": 2.579, "bond_order": 0.9, "charge": 0.53}, {"atoms": "Si2–F1", "group": "F", "length_ang": 1.61, "bond_order": 0.64, "charge": -0.58, "hydrogen_bonds_accepted": 0, "angle_from_the_leaving_atom": 114}, {"atoms": "Si2–F3", "group": "F", "length_ang": 1.61, "bond_order": 0.64, "charge": -0.58, "hydrogen_bonds_accepted": 0, "angle_from_the_leaving_atom": 114}, {"atoms": "Si2–F4", "group": "F", "length_ang": 1.61, "bond_order": 0.64, "charge": -0.58, "hydrogen_bonds_accepted": 0, "angle_from_the_leaving_atom": 114}], "highest_filled_eV": -10.569, "lowest_empty_eV": 0.717}, "etchant_with_its_waters": {"molecules": "OH⁻ + 3 H₂O", "highest_filled_eV": -9.85}}, "mechanism": "associative: the centre takes a new group, and the bond breaks afterwards", "lowest_path_found": [{"point": "the reactants' complex", "molecules": "SiSnH₃F₃ + OH⁻ + 3 H₂O", "free_energy_at_25_C_kJ_per_mol": {"ωB97M-V": 35.8, "PBE0-D3(BJ)": 37.8, "r²SCAN-D4": 33.3, "LC-ωPBE-D3(BJ)": 38.1, "CCSD(T)": 38.2, "ωB97M-V in C-PCM": 40.5}, "energy_without_thermal_terms_by_ωB97M-V_kJ_per_mol": -20.5, "centre": "Si2", "centre's_charge": 1.58, "centre's_neighbours": [{"atoms": "Si2–Sn5", "group": "SnH₃, which leaves", "length_ang": 2.578, "bond_order": 0.9, "charge": 0.51}, {"atoms": "Si2–F1", "group": "F", "length_ang": 1.61, "bond_order": 0.64, "charge": -0.57, "hydrogen_bonds_accepted": 0, "angle_from_the_leaving_atom": 115}, {"atoms": "Si2–F3", "group": "F", "length_ang": 1.611, "bond_order": 0.64, "charge": -0.58, "hydrogen_bonds_accepted": 0, "angle_from_the_leaving_atom": 112}, {"atoms": "Si2–F4", "group": "F", "length_ang": 1.609, "bond_order": 0.64, "charge": -0.57, "hydrogen_bonds_accepted": 0, "angle_from_the_leaving_atom": 117}]}, {"point": "held point 1", "what": "No lower saddle was found for this part, in which Si2–O7 forms and H15 moves from O7 to O6. In its place this is the structure relaxed with Si2–O7 held apart, from which DFT falls to the bonded side when it's let go.", "force_left_on_that_bond_eV_per_ang": 0.05, "free_energy_at_25_C_kJ_per_mol": {"ωB97M-V": 33.4, "PBE0-D3(BJ)": 35.0, "r²SCAN-D4": 31.5, "LC-ωPBE-D3(BJ)": 35.4, "CCSD(T)": 35.7, "ωB97M-V in C-PCM": 34.8}, "energy_without_thermal_terms_by_ωB97M-V_kJ_per_mol": -19.5, "note": "By ωB97M-V, with the thermal terms, it lies under a neighbouring minimum, and so is no barrier from that side.", "centre": "Si2", "centre's_charge": 1.58, "centre's_neighbours": [{"atoms": "Si2–Sn5", "group": "SnH₃, which leaves", "length_ang": 2.578, "bond_order": 0.9, "charge": 0.51}, {"atoms": "Si2–F1", "group": "F", "length_ang": 1.612, "bond_order": 0.63, "charge": -0.57, "hydrogen_bonds_accepted": 0, "angle_from_the_leaving_atom": 116}, {"atoms": "Si2–F3", "group": "F", "length_ang": 1.608, "bond_order": 0.64, "charge": -0.58, "hydrogen_bonds_accepted": 0, "angle_from_the_leaving_atom": 116}, {"atoms": "Si2–F4", "group": "F", "length_ang": 1.613, "bond_order": 0.64, "charge": -0.58, "hydrogen_bonds_accepted": 0, "angle_from_the_leaving_atom": 112}, {"atoms": "Si2–O7", "group": "OH₂", "length_ang": 3.368, "bond_order": 0.03, "charge": -0.87, "hydrogen_bonds_accepted": 0, "angle_from_the_leaving_atom": 78}]}, {"point": "intermediate 1", "what": "an adduct", "molecules": "SiSnH₄OF₃⁻ + 3 H₂O", "free_energy_at_25_C_kJ_per_mol": {"ωB97M-V": -68.1, "PBE0-D3(BJ)": -61.8, "r²SCAN-D4": -67.8, "LC-ωPBE-D3(BJ)": -63.3, "CCSD(T)": -61.9, "ωB97M-V in C-PCM": -80.2}, "energy_without_thermal_terms_by_ωB97M-V_kJ_per_mol": -145.3, "centre": "Si2", "centre's_charge": 1.63, "centre's_neighbours": [{"atoms": "Si2–Sn5", "group": "SnH₃, which leaves", "length_ang": 2.59, "bond_order": 0.84, "charge": 0.34}, {"atoms": "Si2–F1", "group": "F", "length_ang": 1.654, "bond_order": 0.58, "charge": -0.61, "hydrogen_bonds_accepted": 0, "angle_from_the_leaving_atom": 123}, {"atoms": "Si2–F3", "group": "F", "length_ang": 1.715, "bond_order": 0.48, "charge": -0.66, "hydrogen_bonds_accepted": 0, "angle_from_the_leaving_atom": 91}, {"atoms": "Si2–F4", "group": "F", "length_ang": 1.728, "bond_order": 0.48, "charge": -0.66, "hydrogen_bonds_accepted": 0, "angle_from_the_leaving_atom": 88}, {"atoms": "Si2–O6", "group": "OH", "length_ang": 1.671, "bond_order": 0.7, "charge": -0.9, "hydrogen_bonds_accepted": 1, "angle_from_the_leaving_atom": 122}]}, {"point": "saddle 1", "what": "Between the two ends of its descents, Si2–Sn5 breaks.", "unstable_mode_per_cm": "79i", "that_mode_mostly_changes": ["Si2–Sn5"], "free_energy_at_25_C_kJ_per_mol": {"ωB97M-V": -49.6, "PBE0-D3(BJ)": -46.0, "r²SCAN-D4": -56.0, "LC-ωPBE-D3(BJ)": -26.6, "CCSD(T)": -46.9, "ωB97M-V in C-PCM": -69.7}, "energy_without_thermal_terms_by_ωB97M-V_kJ_per_mol": -115.8, "centre": "Si2", "centre's_charge": 1.98, "centre's_neighbours": [{"atoms": "Si2–Sn5", "group": "SnH₃, which leaves", "length_ang": 3.203, "bond_order": 0.33, "charge": -0.09}, {"atoms": "Si2–F1", "group": "F", "length_ang": 1.609, "bond_order": 0.62, "charge": -0.57, "hydrogen_bonds_accepted": 0, "angle_from_the_leaving_atom": 80}, {"atoms": "Si2–F3", "group": "F", "length_ang": 1.61, "bond_order": 0.62, "charge": -0.58, "hydrogen_bonds_accepted": 0, "angle_from_the_leaving_atom": 80}, {"atoms": "Si2–F4", "group": "F", "length_ang": 1.633, "bond_order": 0.58, "charge": -0.61, "hydrogen_bonds_accepted": 0, "angle_from_the_leaving_atom": 174}, {"atoms": "Si2–O7", "group": "OH", "length_ang": 1.609, "bond_order": 0.81, "charge": -0.9, "hydrogen_bonds_accepted": 1, "angle_from_the_leaving_atom": 88}]}, {"point": "intermediate 2", "what": "an intermediate with the bond broken and a new group on the centre", "molecules": "SiHOF₃ + SnH₃⁻ + 3 H₂O", "free_energy_at_25_C_kJ_per_mol": {"ωB97M-V": -69.5, "PBE0-D3(BJ)": -69.4, "r²SCAN-D4": -83.7, "LC-ωPBE-D3(BJ)": -43.4, "CCSD(T)": -71.1, "ωB97M-V in C-PCM": -85.4}, "energy_without_thermal_terms_by_ωB97M-V_kJ_per_mol": -136.9, "centre": "Si2", "centre's_charge": 2.11, "centre's_neighbours": [{"atoms": "Si2–Sn5", "group": "SnH₃, which leaves", "length_ang": 4.843, "bond_order": 0, "charge": -0.15}, {"atoms": "Si2–F1", "group": "F", "length_ang": 1.595, "bond_order": 0.64, "charge": -0.58, "hydrogen_bonds_accepted": 0, "angle_from_the_leaving_atom": 174}, {"atoms": "Si2–F3", "group": "F", "length_ang": 1.591, "bond_order": 0.65, "charge": -0.57, "hydrogen_bonds_accepted": 0, "angle_from_the_leaving_atom": 71}, {"atoms": "Si2–F4", "group": "F", "length_ang": 1.596, "bond_order": 0.63, "charge": -0.57, "hydrogen_bonds_accepted": 1, "angle_from_the_leaving_atom": 74}, {"atoms": "Si2–O6", "group": "OH", "length_ang": 1.573, "bond_order": 0.9, "charge": -0.95, "hydrogen_bonds_accepted": 0, "angle_from_the_leaving_atom": 76}]}, {"point": "saddle 2", "what": "Between the two ends of its descents, Si2–O9 forms.", "unstable_mode_per_cm": "68i", "that_mode_mostly_changes": ["Si2–O9"], "free_energy_at_25_C_kJ_per_mol": {"ωB97M-V": -66.0, "PBE0-D3(BJ)": -61.4, "r²SCAN-D4": -76.5, "LC-ωPBE-D3(BJ)": -39.2, "CCSD(T)": -69.4, "ωB97M-V in C-PCM": -81.7}, "energy_without_thermal_terms_by_ωB97M-V_kJ_per_mol": -127.3, "centre": "Si2", "centre's_charge": 2.11, "centre's_neighbours": [{"atoms": "Si2–Sn5", "group": "SnH₃, which leaves", "length_ang": 4.984, "bond_order": 0, "charge": -0.18}, {"atoms": "Si2–F1", "group": "F", "length_ang": 1.591, "bond_order": 0.64, "charge": -0.57, "hydrogen_bonds_accepted": 0, "angle_from_the_leaving_atom": 123}, {"atoms": "Si2–F3", "group": "F", "length_ang": 1.591, "bond_order": 0.64, "charge": -0.58, "hydrogen_bonds_accepted": 0, "angle_from_the_leaving_atom": 70}, {"atoms": "Si2–F4", "group": "F", "length_ang": 1.597, "bond_order": 0.64, "charge": -0.58, "hydrogen_bonds_accepted": 0, "angle_from_the_leaving_atom": 131}, {"atoms": "Si2–O6", "group": "OH", "length_ang": 1.574, "bond_order": 0.89, "charge": -0.95, "hydrogen_bonds_accepted": 0, "angle_from_the_leaving_atom": 46}, {"atoms": "Si2–O9", "group": "OH₂", "length_ang": 3.236, "bond_order": 0.04, "charge": -0.82, "hydrogen_bonds_accepted": 0, "angle_from_the_leaving_atom": 57}], "other_imaginary_modes_counted_as_real_per_cm": ["31i"]}, {"point": "intermediate 3", "what": "an intermediate with the bond broken and a new group on the centre", "molecules": "SiH₃O₂F₃ + SnH₃⁻ + 2 H₂O", "free_energy_at_25_C_kJ_per_mol": {"ωB97M-V": -77.9, "PBE0-D3(BJ)": -76.2, "r²SCAN-D4": -92.2, "LC-ωPBE-D3(BJ)": -53.4, "CCSD(T)": -77.5, "ωB97M-V in C-PCM": -91.7}, "energy_without_thermal_terms_by_ωB97M-V_kJ_per_mol": -153.6, "centre": "Si2", "centre's_charge": 2.03, "centre's_neighbours": [{"atoms": "Si2–Sn5", "group": "SnH₃, which leaves", "length_ang": 5.473, "bond_order": 0, "charge": -0.09}, {"atoms": "Si2–F1", "group": "F", "length_ang": 1.632, "bond_order": 0.59, "charge": -0.6, "hydrogen_bonds_accepted": 0, "angle_from_the_leaving_atom": 109}, {"atoms": "Si2–F3", "group": "F", "length_ang": 1.632, "bond_order": 0.59, "charge": -0.6, "hydrogen_bonds_accepted": 0, "angle_from_the_leaving_atom": 112}, {"atoms": "Si2–F4", "group": "F", "length_ang": 1.67, "bond_order": 0.55, "charge": -0.64, "hydrogen_bonds_accepted": 0, "angle_from_the_leaving_atom": 134}, {"atoms": "Si2–O6", "group": "OH₂", "length_ang": 1.855, "bond_order": 0.44, "charge": -0.73, "hydrogen_bonds_accepted": 0, "angle_from_the_leaving_atom": 53}, {"atoms": "Si2–O9", "group": "OH", "length_ang": 1.64, "bond_order": 0.76, "charge": -0.92, "hydrogen_bonds_accepted": 0, "angle_from_the_leaving_atom": 41}]}, {"point": "saddle 3", "what": "Between the two ends of its descents, H14 moves from O6 to O8.", "unstable_mode_per_cm": "398i", "that_mode_mostly_changes": ["O8–H14", "O6–H14"], "free_energy_at_25_C_kJ_per_mol": {"ωB97M-V": -71.7, "PBE0-D3(BJ)": -67.8, "r²SCAN-D4": -85.8, "LC-ωPBE-D3(BJ)": -53.4, "CCSD(T)": -67.7, "ωB97M-V in C-PCM": -85.9}, "energy_without_thermal_terms_by_ωB97M-V_kJ_per_mol": -133.0, "note": "By ωB97M-V, with the thermal terms, it lies under a neighbouring minimum, and so is no barrier from that side.", "centre": "Si2", "centre's_charge": 2.02, "centre's_neighbours": [{"atoms": "Si2–Sn5", "group": "SnH₃, which leaves", "length_ang": 4.713, "bond_order": 0, "charge": -0.2}, {"atoms": "Si2–F1", "group": "F", "length_ang": 1.678, "bond_order": 0.52, "charge": -0.64, "hydrogen_bonds_accepted": 0, "angle_from_the_leaving_atom": 53}, {"atoms": "Si2–F3", "group": "F", "length_ang": 1.636, "bond_order": 0.6, "charge": -0.6, "hydrogen_bonds_accepted": 0, "angle_from_the_leaving_atom": 113}, {"atoms": "Si2–F4", "group": "F", "length_ang": 1.714, "bond_order": 0.49, "charge": -0.63, "hydrogen_bonds_accepted": 1, "angle_from_the_leaving_atom": 124}, {"atoms": "Si2–O6", "group": "OH₂", "length_ang": 1.708, "bond_order": 0.59, "charge": -0.76, "hydrogen_bonds_accepted": 0, "angle_from_the_leaving_atom": 36}, {"atoms": "Si2–O9", "group": "OH", "length_ang": 1.657, "bond_order": 0.73, "charge": -0.92, "hydrogen_bonds_accepted": 0, "angle_from_the_leaving_atom": 115}], "other_changing_bonds": [{"atoms": "O6–H14", "length_ang": 1.17, "bond_order": 0.45}, {"atoms": "O8–H14", "length_ang": 1.247, "bond_order": 0.38}], "other_imaginary_modes_counted_as_real_per_cm": ["6i"]}, {"point": "intermediate 4", "what": "an intermediate with the bond broken and a new group on the centre", "molecules": "SiH₂O₂F₃⁻ + SnH₃⁻ + H₃O⁺ + H₂O", "free_energy_at_25_C_kJ_per_mol": {"ωB97M-V": -66.0, "PBE0-D3(BJ)": -63.4, "r²SCAN-D4": -83.5, "LC-ωPBE-D3(BJ)": -42.5, "CCSD(T)": -60.1, "ωB97M-V in C-PCM": -75.7}, "energy_without_thermal_terms_by_ωB97M-V_kJ_per_mol": -149.4, "centre": "Si2", "centre's_charge": 2.0, "centre's_neighbours": [{"atoms": "Si2–Sn5", "group": "SnH₃, which leaves", "length_ang": 4.928, "bond_order": 0, "charge": -0.11}, {"atoms": "Si2–F1", "group": "F", "length_ang": 1.705, "bond_order": 0.51, "charge": -0.65, "hydrogen_bonds_accepted": 0, "angle_from_the_leaving_atom": 61}, {"atoms": "Si2–F3", "group": "F", "length_ang": 1.69, "bond_order": 0.51, "charge": -0.66, "hydrogen_bonds_accepted": 0, "angle_from_the_leaving_atom": 120}, {"atoms": "Si2–F4", "group": "F", "length_ang": 1.641, "bond_order": 0.6, "charge": -0.6, "hydrogen_bonds_accepted": 0, "angle_from_the_leaving_atom": 142}, {"atoms": "Si2–O6", "group": "OH", "length_ang": 1.685, "bond_order": 0.66, "charge": -0.86, "hydrogen_bonds_accepted": 1, "angle_from_the_leaving_atom": 46}, {"atoms": "Si2–O7", "group": "OH", "length_ang": 1.679, "bond_order": 0.68, "charge": -0.89, "hydrogen_bonds_accepted": 1, "angle_from_the_leaving_atom": 86}]}, {"point": "saddle 4", "what": "Between the two ends of its descents, H19 moves from O8 to Sn5.", "unstable_mode_per_cm": "1312i", "that_mode_mostly_changes": ["O8–H19", "Sn5–H19"], "free_energy_at_25_C_kJ_per_mol": {"ωB97M-V": -61.9, "PBE0-D3(BJ)": -56.9, "r²SCAN-D4": -78.1, "LC-ωPBE-D3(BJ)": -48.5, "CCSD(T)": -55.1, "ωB97M-V in C-PCM": -77.3}, "energy_without_thermal_terms_by_ωB97M-V_kJ_per_mol": -129.9, "centre": "Si2", "centre's_charge": 2.0, "centre's_neighbours": [{"atoms": "Si2–Sn5", "group": "SnH₄, which leaves", "length_ang": 4.501, "bond_order": 0, "charge": 0.1}, {"atoms": "Si2–F1", "group": "F", "length_ang": 1.713, "bond_order": 0.48, "charge": -0.62, "hydrogen_bonds_accepted": 1, "angle_from_the_leaving_atom": 101}, {"atoms": "Si2–F3", "group": "F", "length_ang": 1.64, "bond_order": 0.59, "charge": -0.61, "hydrogen_bonds_accepted": 0, "angle_from_the_leaving_atom": 167}, {"atoms": "Si2–F4", "group": "F", "length_ang": 1.71, "bond_order": 0.5, "charge": -0.66, "hydrogen_bonds_accepted": 0, "angle_from_the_leaving_atom": 80}, {"atoms": "Si2–O6", "group": "OH", "length_ang": 1.682, "bond_order": 0.67, "charge": -0.88, "hydrogen_bonds_accepted": 1, "angle_from_the_leaving_atom": 72}, {"atoms": "Si2–O9", "group": "OH", "length_ang": 1.663, "bond_order": 0.72, "charge": -0.92, "hydrogen_bonds_accepted": 0, "angle_from_the_leaving_atom": 53}], "other_changing_bonds": [{"atoms": "Sn5–H19", "length_ang": 1.989, "bond_order": 0.58}, {"atoms": "O8–H19", "length_ang": 1.264, "bond_order": 0.36}]}, {"point": "the products' complex", "molecules": "SiH₂O₂F₃⁻ + SnH₄ + 2 H₂O", "free_energy_at_25_C_kJ_per_mol": {"ωB97M-V": -164.2, "PBE0-D3(BJ)": -141.4, "r²SCAN-D4": -158.6, "LC-ωPBE-D3(BJ)": -156.4, "CCSD(T)": -161.5, "ωB97M-V in C-PCM": -173.5}, "energy_without_thermal_terms_by_ωB97M-V_kJ_per_mol": -229.7, "centre": "Si2", "centre's_charge": 2.0, "centre's_neighbours": [{"atoms": "Si2–Sn5", "group": "SnH₄, which leaves", "length_ang": 4.343, "bond_order": 0, "charge": 0.64}, {"atoms": "Si2–F1", "group": "F", "length_ang": 1.69, "bond_order": 0.51, "charge": -0.65, "hydrogen_bonds_accepted": 0}, {"atoms": "Si2–F3", "group": "F", "length_ang": 1.644, "bond_order": 0.59, "charge": -0.61, "hydrogen_bonds_accepted": 0}, {"atoms": "Si2–F4", "group": "F", "length_ang": 1.718, "bond_order": 0.49, "charge": -0.65, "hydrogen_bonds_accepted": 0}, {"atoms": "Si2–O6", "group": "OH", "length_ang": 1.678, "bond_order": 0.68, "charge": -0.89, "hydrogen_bonds_accepted": 1}, {"atoms": "Si2–O9", "group": "OH", "length_ang": 1.675, "bond_order": 0.69, "charge": -0.89, "hydrogen_bonds_accepted": 1}]}], "barrier": {"at_25_C_kJ_per_mol": {"ωB97M-V": 35.8, "PBE0-D3(BJ)": 37.8, "r²SCAN-D4": 33.3, "LC-ωPBE-D3(BJ)": 38.1, "CCSD(T)": 38.2, "ωB97M-V in C-PCM": 40.5}, "range_over_the_methods_kJ_per_mol": 7.2, "that_range_as_percent_of_ωB97M-V's_barrier": 20, "by_ωB97M-V_it_runs": "from the separate reactants to the reactants' complex", "its_parts_by_ωB97M-V_kJ_per_mol": {"energy_in_a_vacuum": -41.5, "the_continuum": 21.0, "zero_point_energy": 6.3, "thermal_enthalpy": 2.7, "minus_T_times_entropy": 47.3}, "the_same_rise_by_the_structures'_B3LYP-D4_kJ_per_mol": 36.5}, "rates": [{"celsius": 25, "barrier_by_ωB97M-V_kJ_per_mol": 35.8, "log10_of_the_rate_per_second_with_1_mol_per_L_of_etchant": {"ωB97M-V": 6.5, "PBE0-D3(BJ)": 6.2, "r²SCAN-D4": 7.0, "LC-ωPBE-D3(BJ)": 6.1, "CCSD(T)": 6.1, "ωB97M-V in C-PCM": 5.7}}, {"celsius": 80, "barrier_by_ωB97M-V_kJ_per_mol": 45.1, "log10_of_the_rate_per_second_with_1_mol_per_L_of_etchant": {"ωB97M-V": 6.2, "PBE0-D3(BJ)": 5.9, "r²SCAN-D4": 6.6, "LC-ωPBE-D3(BJ)": 5.9, "CCSD(T)": 5.9, "ωB97M-V in C-PCM": 5.5}}], "net_reaction": {"about": "That bond's reaction with the neutral reagent, between separate molecules in the continuum with no explicit water, each at 1 mol/L but for water, which is pure. Against eight measured equilibria, ωB97M-V's net reactions are 28 kJ/mol (109%) too favourable for the four in which HF replaces a borate's OH, and 6 (47%) off on average for the rest.", "smiles": "F[Si](F)(F)[SnH3] + O >> O[Si](F)(F)F + [SnH4]", "free_energy_at_25_C_kJ_per_mol": {"ωB97M-V": -95.4, "PBE0-D3(BJ)": -83.3, "r²SCAN-D4": -99.1, "LC-ωPBE-D3(BJ)": -88.4, "CCSD(T)": -97.0, "ωB97M-V in C-PCM": -105.6}, "energy_without_thermal_terms_by_ωB97M-V_kJ_per_mol": -77.6}, "other_saddles_or_held_points": {"about": "These are the structures' own B3LYP-D4 energies, with no thermal terms, above the reactants' complex. None is on the paths above.", "list": [{"between": ["intermediate 2", "an intermediate with the bond broken and a new group on the centre"], "is_a_saddle": true, "energy_kJ_per_mol": -95.6, "changing_bonds_ang": ["O–H 1.25", "O–H 1.16"]}, {"between": ["the products' complex", "intermediate 3"], "is_a_saddle": true, "energy_kJ_per_mol": -88.6, "changing_bonds_ang": ["Sn–H 2.00", "O–H 1.55", "O–H 1.02", "O–H 1.25"]}, {"between": ["intermediate 1", "an adduct"], "is_a_saddle": true, "energy_kJ_per_mol": -80.1, "changing_bonds_ang": ["Si–O 2.93"]}, {"between": ["intermediate 3", "an adduct"], "is_a_saddle": true, "energy_kJ_per_mol": -77.6, "changing_bonds_ang": ["Si–Sn 3.25"]}, {"between": ["the products' complex", "intermediate 2"], "is_a_saddle": true, "energy_kJ_per_mol": -72.4, "changing_bonds_ang": ["Sn–H 1.97", "O–H 1.29"]}, {"between": ["intermediate 4", "an adduct"], "is_a_saddle": true, "energy_kJ_per_mol": -63.9, "changing_bonds_ang": ["Si–Sn 3.39", "O–H 1.36", "O–H 1.09"]}, {"between": ["intermediate 1", "an adduct"], "is_a_saddle": true, "energy_kJ_per_mol": -24.4, "changing_bonds_ang": ["O–H 1.36", "O–H 1.11", "O–H 1.46", "O–H 1.06"]}, {"between": ["the reactants' complex", "an adduct"], "is_a_saddle": false, "energy_kJ_per_mol": 2.0, "changing_bonds_ang": ["Si–O 3.37"]}]}, "starts_in_the_search": 7806, "doubts": ["Some of these results are doubtful; see the notes after them."], "series": ["MF₃–M′H₃, in which what changes is the elements M and M′", "SiF₃–SnH₃ with each etchant"], "structures_ang": {"the separate cluster": ["F 1.428 -1.895 -0.306", "Si 1.180 -0.327 -0.040", "F 2.034 0.405 -1.192", "F 2.000 -0.024 1.311", "Sn -1.304 0.361 0.045", "H -2.051 -0.319 -1.328", "H -1.344 2.065 0.016", "H -1.942 -0.267 1.495"], "the reactants' complex": ["F 2.091 -0.645 0.441", "Si 1.498 0.686 1.126", "F 2.711 1.212 2.046", "F 1.447 1.760 -0.072", "Sn -0.674 0.354 2.475", "O -0.754 -0.673 -1.656", "O -0.041 -2.773 -0.271", "O -1.793 1.515 -0.694", "O 1.361 0.299 -2.848", "H -0.169 -0.305 3.969", "H -1.364 1.897 2.691", "H -1.700 -0.713 1.641", "H -1.351 -0.986 -2.351", "H -0.321 -1.954 -0.807", "H 0.802 -2.518 0.130", "H -1.410 0.643 -1.055", "H -2.507 1.246 -0.100", "H 1.637 1.033 -2.280", "H 0.536 -0.079 -2.387"], "held point 1": ["F -0.712 2.403 -0.088", "Si -0.876 2.019 -1.645", "F -2.462 1.864 -1.865", "F -0.534 3.406 -2.395", "Sn 0.583 0.077 -2.509", "O 0.452 -1.252 1.062", "O -1.931 -0.553 0.257", "O 0.328 -2.865 3.097", "O 1.392 1.082 1.744", "H -0.307 -1.369 -2.396", "H 2.000 0.045 -1.566", "H 0.938 0.459 -4.137", "H 0.960 -1.616 0.322", "H -2.195 0.141 0.878", "H -0.998 -0.828 0.559", "H 0.408 -2.242 2.293", "H 1.091 -2.653 3.654", "H 1.041 0.170 1.459", "H 0.825 1.712 1.276"], "intermediate 1": ["F -2.125 0.336 2.702", "Si -1.275 0.177 1.292", "F -2.546 0.975 0.461", "F -0.059 -0.693 2.159", "Sn -1.515 -1.884 -0.258", "O -0.234 1.433 0.928", "O 0.088 1.730 -1.793", "O 1.983 -0.253 -1.431", "O 2.484 0.973 1.000", "H -2.447 -1.641 -1.693", "H -2.220 -3.266 0.504", "H 0.021 -2.457 -0.822", "H 1.481 -1.065 -1.249", "H -0.129 1.717 -0.830", "H -0.727 1.448 -2.237", "H 2.803 0.334 1.654", "H 1.291 0.410 -1.672", "H 0.718 1.265 1.130", "H 2.408 0.462 0.156"], "saddle 1": ["F -3.106 0.320 -1.461", "Si -2.198 -0.122 -0.209", "F -2.287 -1.689 0.150", "F -3.216 0.395 0.959", "Sn -0.452 -1.355 -2.595", "O 2.522 0.429 1.890", "O -0.909 0.744 0.212", "O 1.554 0.837 -0.636", "O 0.012 1.056 2.837", "H 1.340 -1.336 -2.483", "H -0.484 -0.739 -4.269", "H -0.540 -3.071 -3.068", "H 3.154 1.099 2.192", "H 0.002 0.720 -0.225", "H -0.428 0.965 1.963", "H 2.014 0.659 0.223", "H 1.736 0.067 -1.205", "H 1.669 0.657 2.335", "H -0.383 0.364 3.389"], "intermediate 2": ["F 0.269 -0.288 -4.007", "Si 0.657 -0.467 -2.470", "F 1.772 -1.602 -2.481", "F -0.635 -1.114 -1.791", "Sn 1.890 -1.515 2.094", "O 1.118 0.909 -1.863", "O -1.946 1.655 0.825", "O 0.728 1.870 0.417", "O -1.904 -1.085 0.923", "H 1.816 0.294 2.245", "H 0.134 -1.626 2.547", "H 1.448 -1.401 0.351", "H -1.580 -1.314 0.036", "H -2.447 1.912 0.036", "H -0.253 1.840 0.579", "H 1.116 1.262 1.089", "H 0.958 1.279 -0.897", "H -1.135 -1.277 1.509", "H -2.005 0.667 0.857"], "saddle 2": ["F -2.872 -0.447 -0.756", "Si -1.756 -0.811 -1.830", "F -1.326 -2.323 -1.581", "F -2.534 -0.864 -3.224", "Sn 3.108 -1.018 -0.765", "O -0.565 0.211 -1.947", "O 0.511 1.762 -0.270", "O -1.021 1.485 1.996", "O -0.637 -1.220 1.178", "H 2.821 0.560 0.096", "H 1.788 -1.790 0.202", "H 4.315 -1.481 0.500", "H -0.146 0.822 -1.224", "H 1.380 1.348 -0.063", "H 0.000 1.734 0.574", "H -0.715 -0.297 1.492", "H -0.698 1.825 2.846", "H 0.282 -1.305 0.854", "H -1.934 1.807 1.923"], "intermediate 3": ["F -0.467 -2.016 -2.320", "Si 0.844 -1.738 -1.388", "F 1.332 -2.862 -0.310", "F 1.852 -2.379 -2.556", "Sn 0.332 3.198 0.920", "O -0.372 -1.228 -0.084", "O -2.184 0.542 -0.664", "O 0.609 -0.526 2.215", "O 1.582 -0.274 -1.438", "H 0.962 1.845 -0.106", "H -1.367 2.777 0.428", "H 0.207 2.061 2.333", "H -2.234 0.714 -1.618", "H -0.005 -0.976 0.828", "H -1.855 1.387 -0.273", "H 0.120 -0.885 2.972", "H -1.079 -0.544 -0.334", "H 1.252 0.455 -0.866", "H 0.470 0.451 2.260"], "saddle 3": ["F 2.184 0.817 1.327", "Si 1.716 0.732 -0.282", "F 3.081 -0.088 -0.658", "F 1.194 0.552 -1.905", "Sn -0.589 -1.073 3.411", "O 0.351 -0.186 0.180", "O -1.200 0.539 -3.245", "O -1.526 -0.975 -1.121", "O 1.692 2.384 -0.391", "H -2.143 -1.908 3.739", "H 0.332 -2.205 4.454", "H -0.839 0.092 4.753", "H 0.177 -0.392 1.150", "H -0.548 -0.560 -0.467", "H -2.341 -0.760 -0.636", "H -0.268 0.666 -2.976", "H -1.161 0.081 -4.100", "H 1.434 2.727 -1.259", "H -1.546 -0.443 -1.976"], "intermediate 4": ["F 0.996 -1.171 2.140", "Si 1.203 0.405 1.525", "F 1.444 1.972 0.939", "F 2.433 0.629 2.588", "Sn -0.873 -3.023 -1.344", "O 1.534 -0.191 -0.017", "O -0.370 0.827 1.934", "O -1.722 1.719 -0.302", "O -0.033 0.646 -1.870", "H -0.828 -1.612 -2.514", "H 0.812 -2.634 -0.785", "H -1.561 -1.946 -0.072", "H -1.313 1.481 0.568", "H -1.712 2.689 -0.338", "H -0.877 0.106 2.338", "H -0.773 1.119 -1.309", "H 1.369 -1.153 -0.139", "H -0.412 -0.247 -2.163", "H 0.682 0.383 -1.179"], "saddle 4": ["F 0.191 2.416 0.044", "Si -0.286 1.485 1.400", "F -0.386 2.865 2.280", "F -0.791 0.586 2.765", "Sn 0.408 -2.685 -0.147", "O -1.654 1.011 0.543", "O 0.852 1.371 -2.391", "O -1.126 -0.306 -1.740", "O 1.167 0.680 1.321", "H 0.117 -2.731 1.589", "H 2.166 -2.648 -0.103", "H 0.203 -4.402 -0.482", "H 0.755 1.815 -1.521", "H 1.722 0.941 -2.358", "H -1.429 0.212 -0.941", "H -0.377 0.252 -2.108", "H -2.250 0.443 1.056", "H 1.260 -0.023 1.980", "H -0.542 -1.282 -1.189"], "the products' complex": ["F -0.503 2.303 1.674", "Si 0.377 0.861 1.692", "F 0.956 1.235 3.184", "F 1.274 -0.603 1.742", "Sn 1.244 -2.257 -1.205", "O -1.062 0.005 1.579", "O -2.695 0.718 -0.543", "O -0.498 1.955 -1.832", "O 1.230 1.382 0.348", "H 1.622 -3.344 0.061", "H 2.401 -0.995 -1.251", "H 1.295 -3.104 -2.696", "H -2.164 0.433 0.238", "H -2.943 -0.108 -0.986", "H 0.161 1.812 -1.120", "H -1.312 1.539 -1.472", "H -0.938 -0.955 1.546", "H 1.875 0.737 0.021", "H -0.322 -1.614 -0.980"]}, "notes_on_the_results": {"doubts": ["The highest point of the climb is the reactants' complex, and no saddle, so the barrier is only a rough one."]}, "run_times": ["search by a learned potential (OrbMol-v2) plus a model of solvation, 2 runs (11 to 19 atoms): 298 to 954 s each on 16 vCPUs (AMD EPYC).", "convergence of saddles, with the descents to their ends, by B3LYP-D4 in C-PCM water, in PySCF, 13 runs (19 atoms): 246 to 744 s each on 8 vCPUs (AMD EPYC, Intel Xeon).", "relaxation of the lowest candidates by B3LYP-D4 in C-PCM water, in PySCF, 7 runs (19 atoms): 115 to 262 s each on 8 vCPUs (AMD EPYC, Intel Xeon).", "vibrations by B3LYP-D4 in C-PCM water, in PySCF, 11 runs (19 atoms): 272 to 460 s each on 16 vCPUs (AMD EPYC, Intel Xeon).", "def2-TZVPD single points in PySCF, in four functionals in SMD water, and in ωB97M-V also in C-PCM and a vacuum, 22 runs (3 to 19 atoms): 18 to 578 s each on 4 vCPUs (AMD EPYC, Intel Xeon).", "search by a learned potential (OrbMol-v2) plus a model of solvation, 4 runs (3 to 8 atoms): 10 to 125 s each on 4 vCPUs (AMD EPYC).", "relaxation of the lowest candidates by B3LYP-D4 in C-PCM water, in PySCF, 5 runs (3 to 11 atoms): 13 to 202 s each on 4 vCPUs (AMD EPYC).", "vibrations by B3LYP-D4 in C-PCM water, in PySCF, 5 runs (3 to 11 atoms): 7 to 132 s each on 4 vCPUs (AMD EPYC)."]}